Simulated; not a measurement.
{"formula": "DyAsTe", "space_group": "Pnma", "property": "band gap", "method": {"name": "HSE06, without phonons or spin–orbit coupling, but for the values that name the coupling", "program": "our DFT code", "known_error": "We have no test on a narrow gap among heavy atoms with 4f electrons in the core, and in our tests on 56 compounds of Tl, Pb or Bi, HSE06 without spin–orbit coupling missed the measured gap by 0.5 eV on average, and was usually too wide."}, "notes": ["HSE06's band edges were sought on its k-mesh, at points where the ground state's bands lie at or near their edges, and where its own levels pointed to a narrower gap. So a place that symmetry doesn't fix is usually taken from those bands, and is only rough.", "Real 4f levels can lie within the gap, and absorb light below it.", "Coordinates of k are in the reciprocal axes of the conventional cell.", "The remaining notes are on the crystal's structure and ground state.", "Dy is calculated as trivalent, with its 4f electrons held in the core, so their moment and levels are left out. Its PAW file is pslibrary's, regenerated with an added f projector that was set by agreement with VASP.", "The ground state's values with spin–orbit coupling are our DFT code's without it, plus the changes that VASP finds in r²SCAN, since our DFT code can't add it with our PAW files that hold 4f electrons in the core."], "caution": "The crystal's structure or ground state is in some doubt; see the notes after the results.", "structure": {"cell": {"a": 7.534, "b": 4.049, "c": 9.917}, "sites": [["Dy", "4c", 0.2314, 0.25, 0.1583], ["As", "4c", 0.0958, 0.25, 0.4607], ["Te", "4c", 0.0846, 0.25, 0.8511]], "relaxed_in": "r²SCAN", "starting_structure": "a measured one from the Crystallography Open Database"}, "values": {"band_gap_eV": 0.53, "gap_type": "indirect", "valence_top_at": "near k = (0.3, 0, 0)", "conduction_bottom_at": "zone-boundary point k = (0.5, 0, 0.5)", "least_direct_gap_eV": 0.57, "least_direct_gap_at": "zone-boundary point k = (0.5, 0, 0.5)", "band_gap_with_spin_orbit_eV": 0.48, "least_direct_gap_with_spin_orbit_eV": 0.52}, "ground_state": {"method": "r²SCAN", "program": "our DFT code", "energy_above_hull_meV_per_atom": 0, "band_gap_eV": 0.34, "band_gap_with_spin_orbit_eV": 0.28, "magnetic_order_without_4f_moments": "none"}, "notes_on_the_results": {"notes": ["The gap with spin–orbit coupling is HSE06's, less the 0.05 eV that the coupling takes from the gap in VASP's r²SCAN on this structure. That is only an estimate, and may be too wide, since VASP's band edges weren't searched for. The least direct gap with it is estimated in the same way. The coupling can't be added in our DFT code, since our PAW files with 4f electrons in the core are only scalar-relativistic.", "The coupling changes the ground state's gap, and its direct gaps on average, by so little that the bands are taken not to be inverted by it.", "The remaining notes are on the crystal's structure and ground state.", "The ground state's band edges weren't searched for again with spin–orbit coupling, so its gap with that may be too wide."]}, "run_times": {"this_property": ["Our DFT code, HSE06 single point with band energies (12 atoms, 72 k-points, bands at 5 k-points): 5.9 min on 16 vCPUs (AMD EPYC)."]}}